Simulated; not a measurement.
{"formula": "Cu2MgSiTeSe3", "space_group": "Cm", "property": "point defect", "of": {"defect": "P on Si's site"}, "method": {"name": "HSE06 supercell at one k-point, with the atoms held where r²SCAN left them after a search in PBEsol, and corrected for its size", "program": "VASP 6.6.1, with our DFT code for the band gap and the permittivities, and pydefect 0.10.1 for the correction"}, "notes": ["Charges from +1 to −3 were calculated, in a supercell of 48 atoms whose images lie 10.7 Å apart. There, at one mean-value k-point, away from Γ, VASP relaxed 21 defect structures with PBEsol, and then, with r²SCAN, the best at each charge that the defect held. A relaxation stops, often at its first step in the second functional, once it is predicted to gain under 4 meV more in the first or 8 meV in the second, and that gain is counted. One that runs out of steps may have up to 50 meV left. The size correction (after Kumagai and Oba) uses a static permittivity of 9.5 to 10.0 by axis.", "Only the nearest neighbours are listed, so longer bonds may be left out.", "The remaining notes are on the crystal's structure and ground state.", "r²SCAN puts Cu's and Ag's filled d levels too high, so such a compound's gap is typically 0.6 to 1.1 eV too narrow, and can close."], "values": {"host_band_gap_eV": 1.78, "stable_charges": [1, 0, -1], "transition_levels": [{"charges": "+1/0", "above_valence_band_eV": 0.94, "below_conduction_band_eV": 0.84}, {"charges": "0/-1", "above_valence_band_eV": 1.23, "below_conduction_band_eV": 0.55}]}, "structure": {"cell": {"a": 8.221, "b": 8.182, "c": 6.846, "beta": 125.95}, "sites": [["Cu", "4b", 0, 0.2374, 0], ["Mg", "2a", 0.4959, 0, 0.4671], ["Si", "2a", 0.9797, 0, 0.4823], ["Te", "2a", 0.3571, 0, 0.7535], ["Se", "2a", 0.885, 0, 0.7397], ["Se", "4b", 0.3611, 0.2746, 0.2292]], "relaxed_in": "r²SCAN", "starting_structure": "a calculated one from the Open Quantum Materials Database"}, "ground_state": {"method": "r²SCAN", "program": "our DFT code", "energy_above_hull_meV_per_atom": 49, "magnetic_order": "none"}, "notes_on_the_results": {"notes": ["VASP then ran HSE06 on four of the defect's structures and on the perfect cell, with the atoms held. Those are the states that were stable in r²SCAN or might become so, and the hybrid hasn't tested any other charge. The valence-band top is the perfect cell's highest level, moved by r²SCAN's step from its k-point to the true top, and the gap of 1.8 eV is HSE06's by our DFT code. These values leave out spin–orbit coupling, which narrows the ground state's gap by 0.04 eV.", "As the Fermi level rises through the gap, the defect's charge goes from +1 to 0, then −1. (+1/0) lies 0.94 eV above the valence-band top and 0.84 eV below the conduction-band bottom. (0/−1) lies 1.23 eV above the valence-band top and 0.55 eV below the conduction-band bottom.", "Counting from the valence-band top, the study from r²SCAN's energies, in the same gap, has (+1/0) at 0.92 eV; (0/−1) at 1.27 eV.", "At a charge of +1, it has 3 Se at 2.31 to 2.34 Å and 1 Te at 2.50 Å, where Si had 3 Se at 2.31 Å and 1 Te at 2.51 Å. At a charge of 0, with one unpaired electron and 74% of the atoms' spin on three Se, one P and one Te, it has 3 Se at 2.37 to 2.44 Å and 1 Te at 2.56 Å, where Si had 3 Se at 2.31 Å and 1 Te at 2.51 Å. At a charge of −1, it has 2 Se at 2.33 to 2.36 Å and 1 Te at 2.54 Å, where Si had 3 Se at 2.31 Å and 1 Te at 2.51 Å (of which 1 Se is now 3.83 Å away), and lies 1.6 Å off the site."], "on_the_method": {"known_error": "Twenty donors' levels were 0.13 eV from measured ones on average, but the eight deeper than 0.1 eV were 0.3 off and the worst 1.2."}}, "run_times": {"this_property": ["Our DFT code, r²SCAN single point (8 atoms, 60 k-points): 10 s on 4 vCPUs (AMD EPYC).", "Our DFT code, HSE06 single point with band energies (8 atoms, 75 k-points, bands at 4 k-points): 1.7 min on 16 vCPUs (AMD EPYC).", "Our DFT code, r²SCAN single point with band energies (8 atoms, 5×5×5 k-mesh, bands at 4 k-points): 16 s on 4 vCPUs (AMD EPYC).", "Our DFT code, r²SCAN DFPT Γ-point phonons, permittivity and Born charges with their ground state (8 atoms, 128 k-points, 432-point k-mesh for the density and further k-points of its own for the field's response): 2.3 min on 16 vCPUs (AMD EPYC).", "pydefect, finite-size charge corrections, 25 runs: 2 to 5 s each on 4 vCPUs, summing to 78 s.", "Its runs, timed or not, include those on the perfect crystal, and the semilocal search for the defect's structures."]}}